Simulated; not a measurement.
{"formula": "Ti2VSe4", "space_group": "Cm", "property": "electric field gradients and quadrupole couplings", "method": {"name": "r²SCAN", "program": "dft", "known_error": "In our tests on 74 crystals, none a known magnet or with a U, 83 quadrupole couplings lay typically 10% from the measured ones, but small ones can be far off, and in four salts with nearly degenerate d orbitals Fe's Mössbauer splittings were mostly 1.6 to 3 times too large."}, "notes": ["The gradients are for atoms at rest. Vzz is the tensor's principal value of largest size. A coupling is the size of eQVzz/h, for the isotope's tabulated quadrupole moment Q (Stone, IAEA, INDC(NDS)-0833, 2021). A site's number counts its element's sites in the structure's order.", "The gradients are those of the magnetic state, whose order, uneven filling of the orbitals or slight distortion can give a site a gradient or an asymmetry that the structure's symmetry forbids. Where it makes a site's atoms differ, the largest is given. An NQR line leaves out the hyperfine field of that order, which would split it.", "The remaining notes are on the crystal's structure and ground state.", "r²SCAN can choose the wrong magnetic order, or give one to a crystal that really has none."], "caution": "Some of these results are doubtful; see the notes after them.", "values": {"sites": {"Ti1": {"Vzz_1e21_V_per_m2": -3.86, "asymmetry": 0.35, "isotope": "49Ti", "quadrupole_coupling_size_MHz": 23.0, "highest_NQR_line_MHz": 4.87}, "Ti2": {"Vzz_1e21_V_per_m2": 4.47, "asymmetry": 0.6, "isotope": "49Ti", "quadrupole_coupling_size_MHz": 26.7, "highest_NQR_line_MHz": 5.5}, "V": {"Vzz_1e21_V_per_m2": -1.33, "asymmetry": 0.72, "Vzz_axis": "at 74° to its shortest bond (to Se)", "isotope": "51V", "quadrupole_coupling_size_MHz": 1.67, "highest_NQR_line_MHz": 0.338}, "Se1": {"Vzz_1e21_V_per_m2": 2.77, "asymmetry": 0.97}, "Se2": {"Vzz_1e21_V_per_m2": 3.59, "asymmetry": 0.86}, "Se3": {"Vzz_1e21_V_per_m2": -2.53, "asymmetry": 0.35}, "Se4": {"Vzz_1e21_V_per_m2": -3.39, "asymmetry": 0.41}}}, "structure": {"cell": {"a": 13.542, "b": 3.634, "c": 6.432, "beta": 117.19}, "sites": [["Ti", "2a", 0, 0, 0], ["Ti", "2a", 0.2479, 0, 0.287], ["V", "2a", 0.5045, 0, 0.573], ["Se", "2a", 0.135, 0, 0.8359], ["Se", "2a", 0.3688, 0, 0.7449], ["Se", "2a", 0.6159, 0, 0.32], ["Se", "2a", 0.885, 0, 0.2592]], "relaxed_in": "r²SCAN", "starting_structure": "a calculated one from the Materials Project"}, "ground_state": {"method": "r²SCAN", "program": "dft", "energy_above_hull_meV_per_atom": 34, "magnetic_order": "antiferromagnetic"}, "notes_on_the_results": {"notes": ["By Löwdin's projections, V's d orbitals hold 3.81 electrons, and dxy + dx²−y² − (dxz + dyz)/2 − dz² is −0.06, with z along the axis of Vzz. These counts move charge from anions to cations, so they compare only between sites with like neighbours, and to about 0.03 electron. A positive imbalance makes Vzz more positive, but uneven p orbitals, which aren't counted, often outweigh it.", "Where the asymmetry is near 1, Vzz's sign and axis say little.", "The remaining notes are on the crystal's structure and ground state.", "The crystal lies 34 meV per atom above another structure of this formula, one from the Materials Project in space group C2/m.", "In its magnetic order, a distortion strains the crystal by up to 0.4% and shifts atoms by up to 0.02 Å, which is averaged out in the structure that is given.", "Calculated moments can open a gap as narrow as this crystal's in one that is really a metal, as r²SCAN's do in TaSe₂, though a real gap may also be wider."]}, "run_times": {"this_property": ["r²SCAN single point with electric field gradients, 2 runs (14 atoms, spin-polarised): 2.8 min (336 k-points) and 6.9 min (720 k-points) on 16 vCPUs (Intel Xeon).", "r²SCAN single point (14 atoms, 336 k-points, spin-polarised): 2.4 min on 16 vCPUs (AMD EPYC).", "Together these used 3.2 vCPU-hours."]}}